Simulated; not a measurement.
{"formula": "Ba6Pt2Zn", "space_group": "P-31m", "property": "plasma frequency and Fermi velocity", "method": {"name": "r²SCAN", "program": "The DFT code and BoltzTraP2 26.3.1", "known_error": "In our tests on 28 metals, its plasma frequencies missed the measured ones by 13% in the median and were mostly too high, most of all in the magnets Fe and FeSn, at 1.7 and 2.6 times the measured."}, "notes": ["BoltzTraP2 interpolated the bands from 162 irreducible k-points. The sums over the Fermi surface are at 300 K, without spin–orbit coupling. The plasma frequency is Drude's, unscreened. All electrons are taken to have one mean free path λ, which isn't calculated. Correlations that make electrons heavier are left out.", "These are the figures of the magnetic order that is given, and can change much with that order."], "caution": "The crystal's structure or ground state is in some doubt; see the notes after the results.", "values": {"plasma_frequency_eV": 1.88, "rms_fermi_velocity_1e5_m_per_s": 3.77, "resistivity_times_mean_free_path_1e-16_ohm_m2": 53.7, "lowest_plasma_frequency_eV": 1.66, "highest_plasma_frequency_eV": 2.27, "resistivity_times_mean_free_path_along_best_axis_1e-16_ohm_m2": 38.4, "resistivity_times_mean_free_path_along_worst_axis_1e-16_ohm_m2": 67.0, "spin_polarisation_of_current_percent": -13}, "structure": {"cell": {"a": 8.002, "c": 7.606}, "sites": [["Ba", "6k", 0.35, 0, 0.231], ["Pt", "2c", "1/3", "2/3", 0], ["Zn", "1b", 0, 0, 0.5]], "relaxed_in": "r²SCAN", "starting_structure": "a calculated one from the Alexandria database"}, "ground_state": {"method": "r²SCAN", "program": "dft", "energy_above_hull_meV_per_atom": 36, "magnetic_order": "ferromagnetic"}, "notes_on_the_results": {"notes": ["The plasma frequency is 1.66 eV in the ab plane and 2.27 along c, with a root mean square of 1.88.", "The resistivity times λ is 67.0 × 10⁻¹⁶ Ω m² in the ab plane and 38.4 along c, with a harmonic mean of 53.7.", "The mean plasma frequency is 1.24 eV for the majority spin and 1.42 eV for the minority spin, which add in squares. In these sums the two spins have 0.22 and 0.23 states per eV and atom, with root-mean-square velocities of 3.53 and 3.99 × 10⁵ m/s. With one relaxation time, the current's spin polarisation is 13%, in favour of the minority spin.", "The remaining notes are on the crystal's structure and ground state.", "DFT often gives a metal weak moments that the real one lacks, so this one's may not be real."]}, "run_times": {"this_property": ["r²SCAN single point with band energies, 5 runs (9 atoms, 252 k-points, spin-polarised): from 29 s (bands at 162 k-points) to 64 s (bands at 320 k-points) on 16 vCPUs (AMD EPYC), summing to 4.0 min.", "BoltzTraP2, band interpolation and Boltzmann transport, 3 runs (9 atoms, 9 bands): from 3 s (34 irreducible k-points) to 3 s (162 irreducible k-points) on 4 vCPUs (AMD EPYC), summing to 9 s.", "Together these used 64 vCPU-minutes."]}}